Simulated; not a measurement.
{"material": "amorphous SiO₂/largely crystalline HfO₂ with an oxide layer of 75% Li and 25% Eu", "family": "dipole layers between amorphous silica and largely crystalline hafnia", "design": {"dopant": "Li", "codopant": "Eu", "share": 25}, "added_cations_1e14_per_cm2": {"Eu": 1.81, "Li": 5.44}, "method": "Learned potentials made this structure. NEP89 quenched the two films, and PET-MAD relaxed them, and then, with every mass set to 25 u, melted the middle of the stack at 5000 K, held it at 3200 K for 4.5 ps, cooled it to 1400 K in 9 ps and then to 100 K, and relaxed it. r²SCAN in VASP at 420 eV (PAW, Γ point, dipole correction) then relaxed it for up to 12 steps, towards 0.12 eV/Å. Atoms tagged 0 stayed where the potentials put them, and those tagged 2 moved as one body. A threshold shift is the vacuum step of a blank, which is the same stack with a layer of HfO₂, less this stack's. The learned potential is poor for open 4f shells, so it melted Y in place of Eu, and only the DFT relaxation tells the two apart. There Eu is trivalent, with its 4f electrons held in the core, so their levels are left out of the gap. Our DFT code has no PAW file of Eu, Gd or Yb with 4f in the core, so VASP calculated these cells. The undoped ones are our DFT code's.", "check_against_measurements": "This method missed its check: for six elements, differences between mean shifts were 0.32 V off, where 0.25 was allowed and predicting no change gives 0.44. That supports a large change's direction, and not its size. The other quantities are unchecked. No measured shift was compared for Eu. No measured shift was compared for Li.", "limits": "There is no silicon channel, gate metal or fixed charge, and the layer was put at the interface by hand. The potentials have no explicit long-range electrostatics. PET-MAD's energies favour large dipoles more than r²SCAN's do, so it probably exaggerates differences between layers. The slab's free faces can set its gap. The melt's height is fixed by an assumed volume for each oxide, which the added thickness mostly repeats.", "note": "This is one small glass. Its step scatters from glass to glass by 0.6 to 1.2 V, depending on the layer, so only the mean of many is a prediction. A state's shares are of its weight inside VASP's PAW spheres, and another division would give other shares.", "zero_of_the_shifts": "The blank only adds HfO₂ to HfO₂, which should shift nothing, yet its vacuum step lies 0.26 ± 0.05 V from that of the stack with no layer, for an unknown cause. So the zero of these shifts is unsure by about that much, and those from the blank were mostly more negative than the measured ones.", "threshold_shift_of_all_cells_V": {"mean": -0.708, "standard_error": 0.075, "cells": 128, "mean_from_the_stack_with_no_layer": -0.443}, "r2SCAN": {"vacuum_step_hafnia_less_silica_eV": -1.982, "slab_gap_eV": 2.805, "highest_filled_state_shares": {"O": 0.96, "Si": 0.02, "Hf": 0.0, "Li": 0.02, "Eu": 0.0}, "lowest_empty_state_shares": {"O": 0.15, "Si": 0.0, "Hf": 0.85, "Li": 0.0, "Eu": 0.0}, "threshold_shift_V": 0.462, "largest_force_left_eV_per_angstrom": 0.736, "dopants": {"Eu": {"effective_coordination_number": 5.25, "oxygen_bond_angstrom": 2.319, "share_of_its_oxygens_on_Si": 0.5, "share_of_its_oxygens_on_Hf": 0.5}, "Li": {"effective_coordination_number": 3.2, "oxygen_bond_angstrom": 1.944, "share_of_its_oxygens_on_Si": 0.65, "share_of_its_oxygens_on_Hf": 0.45}}, "Si_O_Si_bridges": 43, "oxygens_on_one_Si": 10, "O_O_bonds": 0}, "structure_from_the_learned_potentials": {"cell_angstrom": [10.5, 10.5, 28.0], "elements": "O Si O Si O O O Si O O Si Si O O Si Si O Si O Si O O O O O O Si O O Si Si O Si O O O O O O O O O Si O Si Si Si Si O O O O O O O O Si Si O O O O Si Si O O Si O O O O Si O O Hf O Hf O O O O O O O Hf Hf O Hf O O O O O O O O O O O Hf O Hf O O O Hf Hf O Hf O Hf O O O O Hf O O O O O Hf Hf Hf O Hf O Hf O O O O O Hf Hf O Hf Hf Hf O Hf O Hf O O Li Li O O O Li Eu Li Eu O Li Li O", "tags": "10011010111001110001011000111001110010000001100101111000100010110011111012112111111111122212211122222221211122212221212122211111222121122221112211111111111111", "positions_angstrom": [[3.308, 2.902, 12.63], [8.084, 5.656, 6.707], [2.458, 1.23, 7.904], [0.156, 0.731, 12.069], [4.117, 6.518, 10.153], [4.621, 7.228, 5.612], [2.362, 2.921, 10.019], [8.967, 0.831, 7.292], [3.553, 7.986, 12.684], [6.201, 8.384, 10.846], [2.009, 2.646, 11.617], [7.81, 8.662, 6.909], [7.625, 8.585, 8.542], [10.138, 9.832, 11.341], [3.205, 6.864, 11.49], [6.713, 9.293, 9.712], [8.011, 5.58, 8.336], [2.859, 3.557, 5.874], [8.404, 7.239, 6.38], [6.588, 8.711, 14.457], [5.014, 1.647, 7.35], [6.452, 9.874, 13.342], [8.921, 4.75, 13.119], [6.356, 9.006, 6.277], [0.539, 3.223, 8.072], [4.599, 8.04, 8.076], [4.204, 4.266, 12.709], [9.609, 4.282, 10.214], [4.934, 8.617, 15.036], [5.016, 5.669, 6.026], [3.93, 6.607, 8.502], [7.779, 10.466, 10.238], [1.229, 7.459, 9.342], [3.224, 5.506, 12.402], [9.648, 1.973, 6.343], [4.716, 5.544, 7.604], [1.723, 1.04, 11.741], [10.43, 6.488, 9.06], [6.643, 5.344, 5.942], [5.637, 10.237, 8.865], [2.336, 6.854, 8.26], [2.965, 3.714, 7.486], [6.07, 1.26, 8.497], [7.631, 3.23, 11.574], [3.5, 8.97, 13.997], [10.417, 3.417, 6.553], [4.815, 8.59, 6.546], [5.416, 0.642, 13.331], [9.85, 0.458, 8.586], [9.757, 1.616, 10.982], [5.669, 1.414, 11.932], [0.816, 3.47, 12.262], [1.74, 7.136, 10.889], [3.967, 4.629, 5.279], [7.546, 1.38, 7.85], [0.984, 8.976, 9.151], [6.154, 2.744, 11.16], [3.644, 0.997, 6.761], [3.87, 9.921, 6.331], [9.304, 4.615, 6.322], [5.317, 4.087, 11.559], [1.226, 3.705, 5.571], [9.117, 5.697, 9.525], [8.676, 4.48, 11.546], [8.76, 9.914, 6.504], [3.258, 1.998, 5.515], [9.346, 0.246, 10.178], [3.897, 10.484, 13.508], [5.964, 2.421, 9.607], [4.875, 4.516, 14.173], [10.366, 0.992, 13.636], [2.073, 2.758, 8.438], [1.533, 7.617, 18.979], [3.287, 9.017, 20.899], [8.598, 3.608, 17.296], [8.569, 7.639, 18.997], [1.535, 7.903, 21.184], [1.543, 5.071, 18.774], [3.29, 10.005, 17.079], [3.416, 2.279, 17.03], [1.511, 10.29, 18.736], [8.462, 5.115, 18.732], [5.017, 2.337, 19.078], [5.083, 5.054, 18.876], [3.286, 0.949, 18.534], [3.26, 6.163, 18.613], [7.613, 9.372, 15.554], [10.286, 10.49, 22.287], [8.534, 4.088, 22.713], [5.033, 4.087, 22.721], [3.25, 7.454, 17.053], [8.537, 1.282, 22.662], [1.537, 9.342, 22.711], [4.955, 7.609, 19.025], [6.748, 2.321, 17.147], [10.276, 4.783, 17.03], [10.284, 9.018, 20.898], [8.534, 9.34, 22.713], [5.035, 6.53, 22.664], [3.286, 5.237, 22.289], [10.282, 1.24, 20.703], [3.287, 10.487, 22.29], [1.532, 6.531, 22.656], [8.594, 2.352, 19.033], [1.531, 1.283, 22.66], [10.334, 0.938, 18.482], [10.291, 6.199, 18.556], [10.299, 2.284, 17.013], [6.785, 10.488, 22.289], [3.288, 3.768, 20.898], [8.533, 2.652, 21.187], [8.439, 10.357, 18.401], [6.781, 3.768, 20.9], [3.287, 1.241, 20.707], [5.036, 9.338, 22.716], [1.547, 3.618, 17.229], [6.78, 6.491, 20.707], [5.545, 1.659, 14.554], [6.783, 9.019, 20.897], [1.577, 2.298, 18.954], [10.285, 6.49, 20.703], [8.534, 7.903, 21.187], [6.784, 5.236, 22.291], [1.588, 8.829, 17.227], [6.665, 4.908, 16.815], [8.672, 8.761, 17.179], [5.326, 10.31, 18.396], [4.871, 8.676, 17.248], [1.538, 4.089, 22.713], [3.286, 6.491, 20.706], [5.038, 1.281, 22.666], [10.298, 7.52, 16.995], [8.536, 6.529, 22.657], [5.039, 3.621, 17.45], [6.782, 6.258, 18.581], [10.286, 3.766, 20.898], [5.035, 7.9, 21.188], [1.537, 2.652, 21.186], [10.286, 5.237, 22.286], [6.743, 7.709, 17.168], [6.832, 1.077, 18.686], [2.156, 8.95, 14.908], [5.034, 2.65, 21.19], [6.784, 1.242, 20.706], [3.388, 4.793, 17.01], [0.507, 10.192, 14.821], [7.159, 1.806, 15.326], [8.339, 3.406, 15.298], [8.21, 6.002, 10.921], [1.671, 3.654, 15.246], [1.183, 10.388, 8.301], [7.039, 5.05, 14.506], [3.083, 4.978, 15.087], [10.355, 3.222, 14.154], [10.405, 10.016, 16.782], [3.622, 1.997, 14.748], [7.188, 7.338, 11.85], [6.998, 7.228, 13.975]]}, "structure_after_r2SCAN": {"cell_angstrom": [10.5, 10.5, 28.0], "elements": "O Si O Si O O O Si O O Si Si O O Si Si O Si O Si O O O O O O Si O O Si Si O Si O O O O O O O O O Si O Si Si Si Si O O O O O O O O Si Si O O O O Si Si O O Si O O O O Si O O Hf O Hf O O O O O O O Hf Hf O Hf O O O O O O O O O O O Hf O Hf O O O Hf Hf O Hf O Hf O O O O Hf O O O O O Hf Hf Hf O Hf O Hf O O O O O Hf Hf O Hf Hf Hf O Hf O Hf O O Li Li O O O Li Eu Li Eu O Li Li O", "tags": "10011010111001110001011000111001110010000001100101111000100010110011111012112111111111122212211122222221211122212221212122211111222121122221112211111111111111", "positions_angstrom": [[3.388, 2.793, 12.529], [8.084, 5.656, 6.707], [2.458, 1.23, 7.904], [0.274, 0.54, 11.989], [4.146, 6.423, 10.116], [4.621, 7.228, 5.612], [2.451, 2.915, 9.98], [8.967, 0.831, 7.292], [3.65, 7.912, 12.47], [6.18, 8.434, 10.88], [2.079, 2.557, 11.532], [7.81, 8.662, 6.909], [7.625, 8.585, 8.542], [10.167, 9.701, 11.242], [3.199, 6.748, 11.406], [6.709, 9.296, 9.712], [8.011, 5.58, 8.336], [2.859, 3.557, 5.874], [8.404, 7.239, 6.38], [6.67, 8.499, 14.315], [5.014, 1.647, 7.35], [6.626, 9.98, 13.602], [9.088, 4.7, 13.121], [6.356, 9.006, 6.277], [0.539, 3.223, 8.072], [4.599, 8.04, 8.076], [4.228, 4.2, 12.631], [9.618, 4.229, 10.178], [5.019, 8.231, 14.749], [5.016, 5.669, 6.026], [3.93, 6.607, 8.502], [7.782, 10.461, 10.238], [1.224, 7.456, 9.324], [3.215, 5.412, 12.346], [9.648, 1.973, 6.343], [4.716, 5.544, 7.604], [1.816, 0.938, 11.601], [10.43, 6.488, 9.06], [6.643, 5.344, 5.942], [5.637, 10.237, 8.865], [2.336, 6.854, 8.26], [2.965, 3.714, 7.486], [6.07, 1.26, 8.497], [7.66, 3.261, 11.691], [3.607, 8.717, 13.857], [10.417, 3.417, 6.553], [4.815, 8.59, 6.546], [5.421, 0.607, 13.445], [9.85, 0.458, 8.586], [9.799, 1.51, 11.033], [5.772, 1.437, 12.108], [0.89, 3.395, 12.137], [1.731, 7.05, 10.85], [3.967, 4.629, 5.279], [7.546, 1.38, 7.85], [0.984, 8.976, 9.151], [6.215, 2.718, 11.209], [3.644, 0.997, 6.761], [3.87, 9.921, 6.331], [9.304, 4.615, 6.322], [5.348, 4.052, 11.492], [1.226, 3.705, 5.571], [9.134, 5.669, 9.509], [8.77, 4.464, 11.559], [8.76, 9.914, 6.504], [3.258, 1.998, 5.515], [9.354, 0.188, 10.16], [3.983, 10.299, 13.525], [6.023, 2.342, 9.678], [4.956, 4.438, 14.059], [10.563, 0.688, 13.569], [2.073, 2.758, 8.438], [1.752, 6.611, 18.566], [3.502, 7.968, 20.478], [8.755, 2.64, 16.926], [8.743, 6.627, 18.601], [1.75, 6.853, 20.763], [1.729, 4.09, 18.368], [3.534, 8.867, 16.956], [3.456, 1.213, 16.659], [1.65, 9.314, 18.34], [8.694, 4.107, 18.359], [5.228, 1.244, 18.605], [5.284, 3.975, 18.501], [3.446, -0.052, 18.181], [3.509, 5.125, 18.204], [7.429, 8.858, 15.742], [10.5, 9.44, 21.866], [8.749, 3.038, 22.292], [5.248, 3.037, 22.3], [3.475, 6.386, 16.572], [8.752, 0.232, 22.241], [1.752, 8.292, 22.29], [5.199, 6.552, 18.597], [7.078, 1.271, 16.752], [10.453, 3.833, 16.592], [10.499, 7.968, 20.477], [8.749, 8.29, 22.292], [5.249, 5.48, 22.243], [3.501, 4.188, 21.868], [10.497, 0.19, 20.282], [3.502, 9.437, 21.869], [1.747, 5.482, 22.235], [8.806, 1.337, 18.659], [1.746, 0.233, 22.239], [10.494, -0.033, 18.116], [10.492, 5.215, 18.136], [10.492, 1.339, 16.649], [7.0, 9.438, 21.868], [3.502, 2.718, 20.477], [8.748, 1.602, 20.766], [8.706, 9.306, 18.224], [6.996, 2.719, 20.479], [3.502, 0.191, 20.286], [5.25, 8.289, 22.296], [1.752, 2.632, 16.909], [6.994, 5.442, 20.286], [5.419, 1.627, 14.708], [6.997, 7.969, 20.476], [1.766, 1.287, 18.623], [10.5, 5.44, 20.282], [8.748, 6.853, 20.766], [6.998, 4.187, 21.87], [1.749, 7.888, 16.857], [6.834, 3.844, 16.559], [8.831, 7.798, 16.913], [5.682, 9.184, 17.997], [5.135, 7.641, 16.86], [1.753, 3.04, 22.292], [3.501, 5.441, 20.285], [5.253, 0.232, 22.245], [10.462, 6.565, 16.615], [8.751, 5.479, 22.236], [5.239, 2.474, 16.91], [6.937, 5.143, 18.191], [10.501, 2.716, 20.477], [5.25, 6.851, 20.767], [1.752, 1.602, 20.765], [10.501, 4.188, 21.865], [6.982, 6.466, 16.599], [7.079, 0.016, 18.264], [2.269, 8.542, 14.743], [5.249, 1.601, 20.769], [6.998, 0.193, 20.285], [3.624, 3.716, 16.734], [0.586, 9.805, 14.737], [7.395, 1.163, 14.855], [8.418, 2.773, 14.945], [8.269, 5.962, 10.929], [1.946, 2.966, 14.989], [1.173, 10.352, 8.209], [7.157, 4.796, 14.45], [3.295, 4.616, 15.125], [10.474, 2.992, 14.05], [10.504, 9.05, 16.468], [3.267, 1.688, 14.359], [7.087, 7.179, 11.705], [7.162, 7.132, 13.649]]}, "run_times": ["melt and quench of 2 cells with the learned potential PET-MAD, 64 runs (158 atoms): 2,385 to 8,023 s each on 4 vCPUs (AMD EPYC, Intel Xeon).", "r²SCAN relaxation in VASP, 128 runs (158 atoms): 841 to 3,343 s each on 16 vCPUs (AMD EPYC, Intel Xeon).", "HSE06 single point in VASP, 4 runs (158 atoms): 1,158 to 1,667 s each on 16 vCPUs (AMD EPYC, Intel Xeon)."]}